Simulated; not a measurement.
{"formula": "Y4CoCr3O12", "space_group": "P-1", "property": "lattice thermal conductivity", "of": {"temperature_K": 600}, "method": {"name": "the phonons' Boltzmann equation with three-phonon, four-phonon and isotope scattering but none by spins, and wave-like tunnelling between branches, on forces from r²SCAN+U", "program": "The DFT code, phono3py 4.13 and FourPhonon 1.3, with our own scripts for the force constants", "known_error": "In our test of r²SCAN near 300 K on 44 crystals that are bonded in three dimensions, it lay typically 13% above single crystals' measured values and 50% above polycrystals', and one in ten was off by a factor of 2. None of those was a metal or a magnet, or held hydrogen."}, "notes": ["The crystal is taken as perfectly ordered, and any mixing of its elements on one kind of site, as in a solid solution, would usually lower the conductivity, and greatly if their masses differ widely.", "The conductivity is a mean over directions, for the perfect lattice as it is at 0 K, whether or not that survives to this temperature.", "The force constants were fitted to the forces in 142 randomly displaced supercells, with Born charges found by perturbation theory with PBEsol+U, on the crystal as relaxed in that, with a U of 3.32 eV on Co and 2.8 eV on Cr.", "The forces are those of the ferrimagnetic state that was calculated, at 0 K. Heat that the spins carry is left out, and so is their scattering of phonons. That scattering would lower the lattice's part, above all where the spins are disordered. In our test at 300 K, MnF₂, MnO and MnTe, and NiO and Fe₂O₃ with a U, came out at 0.7 to 1.4 times their measured conductivities, but Cr₂O₃ at 3.4 times.", "The strongest bonds set the cubic forces' share, which says little of a loosely held atom.", "The carriers' medians are weighted by the heat that each mode carries, and that of the free path needn't be the product of the other two. These medians follow whichever modes still carry the heat, so more scattering can raise them.", "Branches are counted from the lowest at each wavevector.", "The phonons' mesh has 315 wavevectors, and a listed mode's share of the heat is that of all its equivalent wavevectors together. The modes nearest Γ also stand for the longer waves that the mesh misses, so their shares, and those of the lowest frequencies, depend on the mesh.", "Tunnelling between branches is in the conductivity, and is left out of the shares of the heat and of the medians.", "An element's sites are numbered in the order in which the structure lists them.", "The heat capacity and the diffusivity too are the vibrations' alone.", "Wavevectors q are in the reciprocal axes of the conventional cell.", "The remaining notes are on the crystal's structure and ground state.", "In our tests on oxides, the gap in r²SCAN with a U missed measured ones by 0.5 eV on average, and was about as often too wide as too narrow.", "r²SCAN+U can choose the wrong magnetic order, or give one to a crystal that really has none."], "structure": {"cell": {"a": 5.223, "b": 5.51, "c": 7.506, "alpha": 90.28, "beta": 90.11, "gamma": 90.1}, "sites": [["Y", "2i", 0.0164, 0.4309, 0.2478], ["Y", "2i", 0.4806, 0.9334, 0.2481], ["Co", "1a", 0, 0, 0], ["Cr", "1b", 0, 0, 0.5], ["Cr", "1e", 0.5, 0.5, 0], ["Cr", "1h", 0.5, 0.5, 0.5], ["O", "2i", 0.105, 0.9664, 0.7539], ["O", "2i", 0.1921, 0.7017, 0.0529], ["O", "2i", 0.1926, 0.6978, 0.4471], ["O", "2i", 0.3017, 0.197, 0.0531], ["O", "2i", 0.3065, 0.1976, 0.4462], ["O", "2i", 0.3969, 0.4658, 0.7505]], "relaxed_in": "r²SCAN+U (U = 2.3 eV on Co and 1 eV on Cr)", "starting_structure": "a guess, made by putting other elements into another crystal's structure, and relaxing or resizing it with learned potentials"}, "values": {"conductivity_W_per_m_K": 4.8, "conductivity_by_axis_W_per_m_K": {"a": 4.8, "b": 4.7, "c": 4.8}, "isotopically_pure_conductivity_W_per_m_K": 4.8, "conductivity_in_100_nm_grains_W_per_m_K": 3.6, "conductivity_by_axis_within_one_100_nm_grain_W_per_m_K": {"a": 3.5, "b": 3.6, "c": 3.7}, "frequency_below_which_heat_is_carried_in_100_nm_grains_cm-1": {"50%": 90, "90%": 287}, "percent_of_heat_by_the_lowest_three_branches_in_100_nm_grains": 69, "lattice_thermal_diffusivity_mm2_per_s": 1.3, "isochoric_heat_capacity_MJ_per_m3_K": 3.55, "heat_carriers": {"median_free_path_nm": 28, "median_speed_km_per_s": 3.8, "median_lifetime_ps": 6.3, "percent_of_heat_capacity_that_carries_half_the_heat": 0.42}, "frequency_below_which_heat_is_carried_cm-1": {"50%": 81, "90%": 243}, "percent_of_heat_by_frequency_cm-1": {"0 to 50": 18, "50 to 100": 50, "100 to 150": 14, "150 to 200": 4, "200 to 250": 5, "250 to 300": 3, "300 to 350": 2, "over 350": 4}, "percent_of_heat_by_branch": {"1": 25, "2": 23, "3": 29, "4": 2, "5": 1, "6": 1, "7 to 60": 19}, "modes_that_carry_the_most_heat": [{"branch": 3, "at": "q = (1/9, 0, 0)", "equivalent_wavevectors": 2, "frequency_cm-1": 52, "speed_km_per_s": 7.2, "lifetime_ps": 28, "percent_of_heat": 6.2}, {"branch": 3, "at": "q = (0, 1/7, 0)", "equivalent_wavevectors": 2, "frequency_cm-1": 63, "speed_km_per_s": 7.0, "lifetime_ps": 15, "percent_of_heat": 4.3}, {"branch": 3, "at": "q = (0, 0, 1/5)", "equivalent_wavevectors": 2, "frequency_cm-1": 67, "speed_km_per_s": 7.2, "lifetime_ps": 10, "percent_of_heat": 3.1}, {"branch": 2, "at": "q = (0, 0, 1/5)", "equivalent_wavevectors": 2, "frequency_cm-1": 42, "speed_km_per_s": 4.6, "lifetime_ps": 17, "percent_of_heat": 2.2}, {"branch": 1, "at": "q = (0, 0, 1/5)", "equivalent_wavevectors": 2, "frequency_cm-1": 36, "speed_km_per_s": 4.0, "lifetime_ps": 23, "percent_of_heat": 2.1}, {"branch": 1, "at": "q = (1/9, 0, 0)", "equivalent_wavevectors": 2, "frequency_cm-1": 29, "speed_km_per_s": 4.0, "lifetime_ps": 30, "percent_of_heat": 2.1}, {"branch": 2, "at": "q = (0, 1/7, 0)", "equivalent_wavevectors": 2, "frequency_cm-1": 40, "speed_km_per_s": 4.5, "lifetime_ps": 17, "percent_of_heat": 2.0}, {"branch": 3, "at": "q = (1/9, 1/7, 0)", "equivalent_wavevectors": 2, "frequency_cm-1": 85, "speed_km_per_s": 7.1, "lifetime_ps": 6.5, "percent_of_heat": 1.5}], "heat_capacity_weighted_anharmonic_linewidth_percent_of_frequency": 2.9, "cubic_forces_at_classical_thermal_displacements_percent_of_harmonic": 19, "four_phonon_percent_of_heat_carrying_phonons_scattering": 9, "tunnelling_percent_of_conductivity": 13}, "ground_state": {"method": "r²SCAN+U", "program": "dft", "energy_above_hull_meV_per_atom": 4, "magnetic_order": "ferrimagnetic"}, "notes_on_the_results": {"notes": ["The conductivity would be 9% higher without four-phonon scattering, and unchanged in the relaxation-time approximation.", "Our own correction for the longest sound waves, which phono3py's mesh samples poorly, gives 16% of the conductivity.", "The grains' walls are taken to scatter every phonon. The conductivity in grains includes 0.63 W/(m K) of tunnelling, which was calculated again with the walls' scattering added to the modes' widths. The values by axis within one grain include tunnelling.", "Tunnelling isn't calculated again for the mean values without four-phonon scattering and with one isotope of each element, but is held at 0.63 W/(m K).", "By the fitted force constants, the lowest optical mode at Γ is 114 cm⁻¹, with 73% of its kinetic energy on Y (38% on Y2 and 36% on Y1) and 16% on O; and the lowest mode of the waves that double the cell, at q = (0, 0, 1/2), is 84 cm⁻¹, moving the atoms mostly along a, with 56% of its kinetic energy on Y (32% on Y2 and 24% on Y1), 22% on Cr (12% on Cr1 and 10% on Cr3) and 22% on O. A mode can be low because its atoms are heavy, so these shares needn't show which atom is held most loosely.", "A separate calculation of its harmonic spectrum, by frozen waves, found no imaginary mode at its own wavevectors."]}, "run_times": {"this_property": ["Drawing of randomly displaced supercells: 4 s on 4 vCPUs (Intel Xeon).", "r²SCAN+U single point, 146 runs (spin-polarised): from 32 s (60 atoms, 12 k-points) to 4.8 min (100 atoms, 18 k-points) on 16 vCPUs, summing to 4.6 h.", "PBEsol+U single point (20 atoms, 48 k-points, spin-polarised): 26 s on 4 vCPUs (AMD EPYC).", "PBEsol+U single point (20 atoms, 192 k-points, spin-polarised): 29 s on 16 vCPUs (AMD EPYC).", "PBEsol+U relaxation (20 atoms, 48 k-points, spin-polarised, 5 steps): 18 s on 16 vCPUs (AMD EPYC).", "PBEsol+U single point with band energies, 2 runs (20 atoms, 192 k-points, spin-polarised): 29 s (bands at 52 k-points) and 39 s (bands at 154 k-points) on 16 vCPUs (AMD EPYC).", "PBEsol+U DFPT permittivity and Born charges with their ground state (20 atoms, 72 k-points, further k-points of its own for the field's response, spin-polarised): 3.6 min on 16 vCPUs (Intel Xeon).", "phono3py and FourPhonon, phonon Boltzmann transport with three-phonon scattering and randomly sampled four-phonon processes, after a fit of force constants to given forces (20 atoms, 315 three-phonon q-points): 14 min on 16 vCPUs (AMD EPYC).", "Together these used 78 vCPU-hours."]}}